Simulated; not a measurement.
{"material": "amorphous Al₃₉Ta₃₅Si₂₆ oxide", "family": "silicate, aluminate and oxynitride glasses", "design": {"Al": 39, "Mg": 0, "Sr": 0, "La": 0, "Y": 0, "Sc": 0, "Ta": 35, "Ti": 0, "nitrogen": 0}, "nominal_atomic_percent": {"Al": 13.09, "Ta": 11.74, "Si": 8.72, "O": 66.44}, "method": "A learned potential (a NEP fitted to r²SCAN) cooled 16 melts of about 401 atoms from 3425 K at 7 K/ps in LAMMPS. Anions were kept from pairing in the melts, and any percentage of N in the name is of the anions. The densities and neighbours are the potential's, at 300 K, over the 16 that stayed amorphous. The mean coordination counts the anions around a cation, which lie within 2.4 Å of Al, 2.1 Å of Si and 2.6 Å of Ta. The neighbours are counted in the same way. The rest are means over small cells, which the potential quenched faster. r²SCAN in the DFT code relaxed the atoms without spin, in a cell whose volume the potential had set, and HSE06 was run on the result. A gap lies between a cell's highest filled and lowest empty levels at Γ, so tail and defect states count. The formation energy is from the elements' crystals and O₂ and N₂ molecules, with no correction. The quench is many orders of magnitude faster than any real melt's, and the glass has no hydrogen or pores, so a deposited film may be denser or lighter. This composition may crystallise or unmix when it is really melted.", "check_against_measurements": {"summary": "This method's density was compared with 56 measurements on bulk silicate, aluminate and oxynitride glasses, of which 23 were new after the potential's last refit. It was 4% low on average and 11% low at worst, in the only glass with Ta, and a change between two glasses was off by 3.7% (root mean square). Only one glass had Ti, and every one with nitrogen also had Mg, Sr, Sc, Y or La. The number density is the same quantity over the known mean mass, so it has the same errors. No deposited film was compared, and nor was any gap, formation energy or coordination number.", "properties": {"density": {"bar": "met", "least_change_taken_as_resolved": "8%"}, "number density": {"bar": "met", "least_change_taken_as_resolved": "8%"}}}, "density_g_per_cm3": {"mean": 4.302, "standard_error": 0.026}, "atoms_per_nm3": {"mean": 68.413, "standard_error": 0.44}, "mean_coordination": {"mean": 4.534, "standard_error": 0.013}, "formation_energy_ev_per_atom": {"mean": -2.988, "standard_error": 0.005}, "r2scan_gap_ev": {"mean": 3.744, "standard_error": 0.117}, "hse06_gap_ev": {"mean": 4.901, "standard_error": 0.122}, "each_glass_density_g_per_cm3": [4.623, 4.298, 4.28, 4.182, 4.296, 4.354, 4.366, 4.295, 4.2, 4.25, 4.228, 4.193, 4.317, 4.272, 4.404, 4.268], "neighbours": {"Al": {"O": {"number": 4.27, "distance_angstrom": 1.8}}, "Si": {"O": {"number": 4.002, "distance_angstrom": 1.629}}, "Ta": {"O": {"number": 5.224, "distance_angstrom": 1.97}}}, "small_cells": {"asked": 6, "relaxed": 6, "with_hse06": 6, "whose_relaxation_ended_early": 0, "with_crystalline_order": 0}, "run_times": ["a learned potential's quench at 7 K/ps in LAMMPS, 4 melts to a run, 4 runs (402 to 403 atoms): 3,153 to 3,649 s each on 4 vCPUs (AMD EPYC).", "a learned potential's quench of 6 small cells in LAMMPS (80 atoms): 243 s on 4 vCPUs (AMD EPYC).", "r²SCAN relaxation, 6 runs (80 to 81 atoms): 42 to 116 s each on 16 vCPUs (AMD EPYC, Intel Xeon).", "r²SCAN single point, 6 runs (80 to 81 atoms): 8 to 12 s each on 16 vCPUs (AMD EPYC).", "HSE06 single point, 6 runs (80 to 81 atoms): 21 to 35 s each on 16 vCPUs (AMD EPYC, Intel Xeon)."]}